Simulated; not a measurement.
{"formula": "Cd4P2I3", "space_group": "Pbca", "property": "relaxed structure and ground state", "method": {"name": "MS2", "program": "VASP 6.6.1", "in_general": "The crystal is relaxed with density functional theory in VASP, a plane-wave PAW code, using MS2, a meta-GGA functional, with spin. DFT starts from a learned potential's guess (PET-MAD or PET-OMat) where that lies near the starting structure, and from the starting structure too where the guess goes far. A few collinear magnetic orders are tried wherever a moment survives, and the relaxation keeps the starting symmetry unless such an order lowers it. All this is at 0 K, for perfectly ordered crystals, without zero-point energy, spin–orbit coupling, a Hubbard U or long-range dispersion forces. VASP gives the energies, forces and stresses, and our own optimiser moves the atoms and the cell, with the stress corrected for the finite cutoff. In our tests, runs on one structure settled in states up to 0.17 eV per atom apart, and volumes were up to 8% too small.", "caveats": ["Spin–orbit coupling, which is left out, may narrow this gap. In our tests on 207 iodides, pooled over methods from PBE and r²SCAN to hybrids and G₀W₀, it took 0.2 eV off the gap in the median, and up to 0.5."]}, "values": {"volume_Å3_per_atom": 29.03, "density_g_per_cm3": 5.67, "formation_energy_eV_per_atom": -0.3, "band_gap_eV": 1.87, "least_direct_gap_eV": 1.88, "magnetic_order": "none"}, "structure": {"cell": {"a": 12.587, "b": 13.053, "c": 12.72}, "sites": [["Cd", "8c", 0.042, 0.2137, 0.0668], ["Cd", "8c", 0.0856, 0.0632, 0.7915], ["Cd", "8c", 0.0945, 0.516, 0.93], ["Cd", "8c", 0.2037, 0.587, 0.5762], ["P", "8c", 0.0529, 0.5463, 0.4513], ["P", "8c", 0.0948, 0.1042, 0.5972], ["I", "8c", 0.0639, 0.7423, 0.6751], ["I", "8c", 0.1833, 0.0747, 0.2466], ["I", "8c", 0.2481, 0.6784, 0.9305]], "relaxed_in": "MS2", "starting_structure": "a measured one from the Crystallography Open Database", "before_relaxation": {"space_group": "Pbca", "cell": {"a": 12.654, "b": 12.89, "c": 12.725}, "sites": [["Cd", "8c", 0.041, 0.2146, 0.0735], ["Cd", "8c", 0.0881, 0.0579, 0.7902], ["Cd", "8c", 0.0947, 0.5178, 0.9304], ["Cd", "8c", 0.2032, 0.5928, 0.5745], ["P", "8c", 0.0531, 0.5476, 0.452], ["P", "8c", 0.0964, 0.102, 0.5982], ["I", "8c", 0.0631, 0.7485, 0.676], ["I", "8c", 0.1828, 0.0748, 0.247], ["I", "8c", 0.2471, 0.6812, 0.9296]]}}, "measured": ["Measured at an unlisted temperature: a = 12.654 Å, b = 12.890 Å and c = 12.725 Å (Rebbah et al., Acta Crystallographica B, 1980; COD 1001135). The relaxed volume is 0.7% larger. In the measured cell, the relaxed fractional coordinates put every atom within 0.09 Å of its measured place."], "notes_on_the_results": {"notes": ["Relaxed Cd₄P₂I₃: space group Pbca, 72 atoms in the primitive cell, 29.03 Å³ per atom, 5.67 g/cm³", "Neighbours: Cd1 has 2 P at 2.50 Å (167° apart) and 4 I at 3.19 to 3.59 Å [1 more I at 3.91 Å]. Cd2 has 2 P at 2.52 and 2.53 Å (156° apart) and 3 I (1 at 3.03, 1 at 3.13 and 1 at 3.47 Å) [1 more I at 3.87 Å]. Cd3 has 2 P at 2.64 and 2.67 Å, 2 I at 2.85 and 2.87 Å and 2 Cd at 3.00 and 3.42 Å [CdP₂I₂ tetrahedron, angles 93 to 116°]. Cd4 has 2 P at 2.53 and 2.56 Å (146° apart), 3 I (1 at 2.96, 1 at 3.04 and 1 at 3.62 Å) and 1 Cd at 3.42 Å [1 more P at 3.69 Å]. P1 has 1 P at 2.18 Å and 3 Cd (1 at 2.50, 1 at 2.52 and 1 at 2.53 Å). P2 has 5 Cd at 2.50 to 2.67 Å. I1 has 4 Cd at 2.96 to 3.59 Å. I2 has 4 Cd (2 at 2.85 to 3.04 and 2 at 3.42 to 3.47 Å, the nearest two 109° apart). I3 has 4 Cd (3 at 2.87 to 3.19 and 1 at 3.62 Å).", "Formation energy: −0.300 eV per atom, from hcp Cd (space group P6_3/mmc), black P (space group Cmce; measured enthalpies usually start from red P or else from white P, which lies higher) and solid I₂ (space group Cmce).", "Magnetism: no moments survive from a start with parallel spins.", "Band gap (MS2): 1.87 eV, indirect, from a point near k = (0.33, 0, 0.5) to Γ. At their nearest, the two edges' k-points lie 0.30 Å⁻¹ apart. The least direct gap is 1.88 eV, at Γ. Spin–orbit coupling, which is left out, may narrow this gap. In our tests on 207 iodides, pooled over methods from PBE and r²SCAN to hybrids and G₀W₀, it took 0.2 eV off the gap in the median, and up to 0.5. Here k is in the reciprocal axes of the conventional cell."]}, "run_times": {"this_calculation": ["The learned potential PET-MAD, first guess at the structure, which DFT may not use (72 atoms): 16 s on 4 vCPUs (AMD EPYC).", "VASP, MS2 single point, 2 runs (72 atoms): 20 min (2 k-points, spin-polarised, light settings) and 35 min (3×3×3 k-mesh) on 16 vCPUs (AMD EPYC).", "The learned potential PET-OMat, finite-difference Hessian to precondition DFT's relaxation (72 atoms): 18 s on 4 vCPUs (AMD EPYC).", "VASP, MS2 relaxation (72 atoms, 2 k-points, 5 steps): 65 min on 16 vCPUs (AMD EPYC).", "VASP, MS2 single point with band energies (72 atoms, 4 k-points, bands at 64 k-points): 3.8 h on 16 vCPUs (Intel Xeon).", "Together these used 92 vCPU-hours."]}}